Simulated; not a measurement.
{"material": "ScPd on Si(001)", "family": "metallic compounds on silicon and germanium", "design": {"semiconductor": "Si", "face": "(001)", "contact": "ScPd"}, "name": "ScPd on Si(001)", "semiconductor": "Si", "semiconductor_face": "(001)", "contact": "ScPd", "contact_structure": "relaxed from COD 1523179", "contact_space_group": "Pm-3m", "spin": "none, so any magnetic order is left out", "terminating_element": null, "segregated_element": null, "method": "Periodic cells of alternating semiconductor and contact, each with two interfaces and its own orientation of the contact, which takes the strain. The learned potential PET-MAD chose each cell's endings and arrangement. Our DFT code then relaxed all but the semiconductor's middle in r²SCAN (PAW, 480 eV). A barrier joins r²SCAN's Fermi level to the bulk's HSE06 band edges through the electrostatic potential in that middle, with spin–orbit coupling in the valence edge. It and the interface energy are means of the cell's two interfaces. The interface energy is against the bulk semiconductor and the strained contact, whose strain energy is the learned potential's, at the chemical potentials given, which are in the middle of any range that is left free, and against the pure element for any added atoms. That with no reservoir has each cell at the potentials that favour it least, of those that the two crystals allow. A relaxation has settled once its forces are under 0.12 eV/Å and the next step promises under 0.03 eV, or once they are under 0.35 eV/Å and two steps have gained under 0.03 eV.", "check_against_measurements": {"summary": "This method failed its comparison with measurements on such contacts. Against published barriers of 12 compound contacts on Si and Ge, half of them sputtered nitrides and most with one reading, it was 0.30 eV off (root mean square). The difference between two contacts was 0.36 eV off, which is worse than the 0.26 eV of predicting none, and had the right sign in only 7 of 18 pairs that differ by 0.2 eV or more. Three of the nitrides, including the worst miss, had an amorphous layer at the interface, which the calculation lacks, but it fails without them too. SiGe and interface energies are unchecked. So these values are this method's, and aren't known to be a real contact's.", "properties": {}}, "notes": ["every interface is clean and at 0 K; the search lets the outer 3 to 4 Å of each crystal mix, which for a reactive metal can take up most or all of the contact, as that may be only 11 Å thick", "the search is short and can miss the lowest arrangement, and the barriers have no image lowering or band bending", "the k-mesh is shifted to leave out the zone's centre, so states at a band's very edge aren't sampled; a negative barrier means that the Fermi level lies in the band, and its size is rough", "VASP supplied the band edges' small steps from the k-mesh to the true extrema, and the spin–orbit shift"], "caution": "Some of these results are doubtful; see the notes after them.", "electron_barrier_eV": 0.19, "hole_barrier_eV": 0.93, "hse06_band_gap_eV": 1.12, "interface_energy_J_per_m2": 0.24, "interface_energy_with_no_reservoir_J_per_m2": 0.31, "values_are": "means over the cells", "cells_without_a_result": 0, "barrier_standard_error_eV": 0.1, "barrier_standard_error_is": "from the difference between a cell's two interfaces", "chemical_potentials_against_the_elements_eV": {"Si": 0.0, "Sc": -0.93, "Pd": -0.93}, "cells": [{"contact_face": "(100)", "contact_strains_percent": [4.5, 4.5], "area_angstrom2": 59.2, "formula": "Pd22Sc23Si72", "electron_barrier_eV": 0.19, "hole_barrier_eV": 0.93, "interface_energy_J_per_m2": 0.08, "k_mesh": [4, 4, 1], "largest_force_eV_per_angstrom": 0.119, "relaxation_settled": true, "thickest_mixed_layer_angstrom": 3.2, "contact_atoms": 45, "contact_atoms_over_3.6_angstrom_from_the_semiconductors": 16, "structure_from_the_learned_potential": {"lattice_angstrom": [[7.693, 0.0, 0.0], [0.0, 7.693, 0.0], [1.843, -3.23, 37.331]], "species": ["Pd", "Pd", "Pd", "Pd", "Pd", "Sc", "Sc", "Sc", "Sc", "Sc", "Pd", "Si", "Pd", "Pd", "Si", "Pd", "Si", "Si", "Sc", "Sc", "Si", "Si", "Si", "Si", "Si", "Si", "Si", "Si", "Si", "Si", "Si", "Si", "Si", "Si", "Si", "Si", "Si", "Si", "Si", "Si", "Si", "Si", "Si", "Si", "Si", "Si", "Si", "Si", "Si", "Si", "Si", "Si", "Si", "Si", "Si", "Si", "Si", "Si", "Si", "Si", "Si", "Si", "Si", "Si", "Si", "Si", "Si", "Si", "Si", "Si", "Si", "Si", "Si", "Si", "Si", "Si", "Si", "Si", "Si", "Si", "Si", "Si", "Si", "Si", "Sc", "Sc", "Pd", "Pd", "Si", "Si", "Sc", "Sc", "Sc", "Pd", "Sc", "Si", "Si", "Pd", "Pd", "Pd", "Pd", "Pd", "Sc", "Sc", "Sc", "Sc", "Sc", "Pd", "Pd", "Pd", "Pd", "Pd", "Sc", "Sc", "Sc", "Sc", "Sc"], "cartesian_positions_angstrom": [[0.813, 5.768, -16.112], [5.653, 4.282, -15.94], [3.77, 7.105, -15.913], [2.38, 2.473, -15.84], [7.159, 1.451, -15.71], [6.136, 6.872, -14.575], [3.395, 4.653, -14.401], [0.162, 3.766, -14.353], [1.696, 0.102, -14.241], [4.748, 1.859, -13.554], [2.13, 2.557, -12.856], [3.948, 6.834, -12.848], [7.422, 1.224, -12.668], [5.762, 4.834, -12.749], [7.635, 6.444, -12.435], [1.981, 5.26, -12.253], [3.902, 3.765, -11.66], [7.691, 3.683, -11.639], [2.026, 0.069, -10.951], [5.706, 7.596, -10.879], [3.805, 5.687, -10.316], [3.912, 1.908, -10.264], [7.67, 1.842, -10.211], [7.689, 5.604, -10.176], [1.958, 1.968, -8.867], [5.718, 5.722, -8.836], [1.943, 5.791, -8.829], [5.773, 1.935, -8.804], [1.936, 0.037, -7.49], [5.763, 7.673, -7.487], [1.927, 3.865, -7.485], [5.768, 3.841, -7.451], [3.841, 3.847, -6.114], [3.848, -0.001, -6.12], [0.008, 3.85, -6.117], [0.004, -0.0, -6.134], [3.846, 5.77, -4.76], [3.846, 1.923, -4.76], [0.0, 5.77, -4.76], [0.0, 1.923, -4.76], [5.77, 1.923, -3.4], [5.77, 5.77, -3.4], [1.923, 1.923, -3.4], [1.923, 5.77, -3.4], [5.77, 3.846, -2.04], [5.77, 7.693, -2.04], [1.923, 3.846, -2.04], [1.923, 7.693, -2.04], [0.0, 0.0, -0.68], [0.0, 3.846, -0.68], [3.846, 0.0, -0.68], [3.846, 3.846, -0.68], [0.0, 1.923, 0.68], [0.0, 5.77, 0.68], [3.846, 1.923, 0.68], [3.846, 5.77, 0.68], [1.923, 5.77, 2.04], [1.923, 1.923, 2.04], [5.77, 5.77, 2.04], [5.77, 1.923, 2.04], [1.923, 7.693, 3.4], [1.923, 3.846, 3.4], [5.77, 7.693, 3.4], [5.77, 3.846, 3.4], [3.846, 3.846, 4.76], [3.846, 0.0, 4.76], [0.0, 3.846, 4.76], [0.0, 0.0, 4.76], [3.834, 5.765, 6.122], [3.856, 1.912, 6.116], [7.69, 5.778, 6.126], [7.689, 1.929, 6.122], [5.758, 5.735, 7.471], [5.769, 1.912, 7.485], [1.916, 5.792, 7.499], [1.932, 1.906, 7.463], [1.756, 3.841, 8.788], [5.91, 7.655, 8.808], [5.518, 3.828, 8.855], [2.166, 7.699, 8.896], [7.455, 3.567, 10.201], [0.175, 7.461, 10.22], [3.47, 4.331, 10.325], [4.169, 0.383, 10.32], [2.012, 1.948, 10.872], [5.695, 5.771, 11.104], [5.004, 2.669, 11.155], [2.908, 6.428, 11.567], [0.734, 5.352, 11.426], [7.098, 1.465, 11.716], [3.122, 4.031, 13.163], [4.581, 0.982, 13.184], [7.097, 3.725, 13.22], [1.261, 1.799, 13.489], [7.716, 7.035, 13.382], [5.188, 5.835, 13.935], [2.753, 6.656, 14.009], [6.861, 1.104, 15.267], [1.083, 5.241, 15.166], [5.65, 3.867, 15.395], [3.042, 2.465, 15.397], [4.377, 7.45, 15.614], [5.039, 1.845, 17.048], [1.748, 0.191, 16.348], [6.582, 6.24, 16.677], [3.438, 4.942, 16.514], [0.427, 3.11, 16.523], [7.367, 0.768, 18.329], [4.412, 7.024, 18.447], [1.127, 5.535, 18.216], [5.732, 4.171, 18.414], [2.61, 2.576, 18.255], [4.988, 1.622, 19.974], [1.997, 0.16, 19.705], [6.618, 6.284, 20.172], [3.393, 4.797, 19.832], [0.324, 3.2, 19.686]]}, "structure_relaxed_in_r2scan": {"lattice_angstrom": [[7.693, 0.0, 0.0], [0.0, 7.693, 0.0], [1.858, -3.181, 37.382]], "species": ["Pd", "Pd", "Pd", "Pd", "Pd", "Sc", "Sc", "Sc", "Sc", "Sc", "Pd", "Si", "Pd", "Pd", "Si", "Pd", "Si", "Si", "Sc", "Sc", "Si", "Si", "Si", "Si", "Si", "Si", "Si", "Si", "Si", "Si", "Si", "Si", "Si", "Si", "Si", "Si", "Si", "Si", "Si", "Si", "Si", "Si", "Si", "Si", "Si", "Si", "Si", "Si", "Si", "Si", "Si", "Si", "Si", "Si", "Si", "Si", "Si", "Si", "Si", "Si", "Si", "Si", "Si", "Si", "Si", "Si", "Si", "Si", "Si", "Si", "Si", "Si", "Si", "Si", "Si", "Si", "Si", "Si", "Si", "Si", "Si", "Si", "Si", "Si", "Sc", "Sc", "Pd", "Pd", "Si", "Si", "Sc", "Sc", "Sc", "Pd", "Sc", "Si", "Si", "Pd", "Pd", "Pd", "Pd", "Pd", "Sc", "Sc", "Sc", "Sc", "Sc", "Pd", "Pd", "Pd", "Pd", "Pd", "Sc", "Sc", "Sc", "Sc", "Sc"], "cartesian_positions_angstrom": [[0.766, 5.803, -16.152], [5.632, 4.289, -16.053], [3.764, 7.111, -15.922], [2.342, 2.519, -15.909], [7.151, 1.455, -15.787], [6.156, 6.875, -14.682], [3.409, 4.651, -14.474], [0.122, 3.779, -14.435], [1.67, 0.156, -14.325], [4.73, 1.873, -13.58], [2.106, 2.609, -12.954], [3.96, 6.873, -12.993], [7.401, 1.225, -12.686], [5.764, 4.89, -12.724], [7.638, 6.463, -12.503], [1.984, 5.285, -12.29], [3.878, 3.805, -11.697], [7.71, 3.668, -11.706], [2.09, 0.08, -11.074], [5.68, 7.57, -10.936], [3.799, 5.703, -10.291], [3.94, 1.943, -10.277], [7.668, 1.826, -10.256], [7.685, 5.624, -10.239], [1.958, 1.954, -8.902], [5.723, 5.704, -8.833], [1.919, 5.769, -8.83], [5.797, 1.936, -8.808], [1.934, 0.028, -7.502], [5.764, 7.666, -7.494], [1.921, 3.841, -7.495], [5.779, 3.829, -7.444], [3.838, 3.844, -6.118], [3.846, -0.002, -6.128], [0.014, 3.845, -6.111], [0.004, 0.001, -6.138], [3.846, 5.77, -4.76], [3.846, 1.923, -4.76], [0.0, 5.77, -4.76], [0.0, 1.923, -4.76], [5.77, 1.923, -3.4], [5.77, 5.77, -3.4], [1.923, 1.923, -3.4], [1.923, 5.77, -3.4], [5.77, 3.846, -2.04], [5.77, 7.693, -2.04], [1.923, 3.846, -2.04], [1.923, 7.693, -2.04], [0.0, 0.0, -0.68], [0.0, 3.846, -0.68], [3.846, 0.0, -0.68], [3.846, 3.846, -0.68], [0.0, 1.923, 0.68], [0.0, 5.77, 0.68], [3.846, 1.923, 0.68], [3.846, 5.77, 0.68], [1.923, 5.77, 2.04], [1.923, 1.923, 2.04], [5.77, 5.77, 2.04], [5.77, 1.923, 2.04], [1.923, 7.693, 3.4], [1.923, 3.846, 3.4], [5.77, 7.693, 3.4], [5.77, 3.846, 3.4], [3.846, 3.846, 4.76], [3.846, 0.0, 4.76], [0.0, 3.846, 4.76], [0.0, 0.0, 4.76], [3.833, 5.758, 6.132], [3.864, 1.908, 6.119], [7.677, 5.778, 6.137], [7.716, 1.931, 6.114], [5.747, 5.709, 7.507], [5.797, 1.901, 7.468], [1.911, 5.798, 7.503], [1.945, 1.924, 7.478], [1.78, 3.864, 8.828], [5.906, 7.654, 8.816], [5.566, 3.769, 8.88], [2.158, 7.717, 8.876], [7.486, 3.55, 10.265], [0.185, 7.441, 10.241], [3.376, 4.339, 10.485], [4.166, 0.418, 10.324], [2.0, 1.922, 10.917], [5.746, 5.74, 10.987], [5.034, 2.701, 11.128], [3.048, 6.469, 11.754], [0.847, 5.299, 11.487], [7.091, 1.392, 11.75], [2.875, 4.056, 13.276], [4.603, 1.05, 13.219], [7.19, 3.649, 13.215], [1.414, 1.472, 13.487], [7.539, 6.919, 13.44], [4.99, 5.833, 13.696], [2.589, 6.836, 14.113], [6.896, 1.098, 15.276], [0.986, 5.321, 15.245], [5.672, 4.032, 15.309], [3.058, 2.469, 15.403], [4.433, 7.355, 15.578], [5.072, 1.873, 16.955], [1.808, 0.252, 16.528], [6.589, 6.278, 16.801], [3.407, 4.927, 16.603], [0.441, 3.139, 16.499], [7.357, 0.827, 18.328], [4.359, 7.123, 18.42], [1.133, 5.604, 18.287], [5.64, 4.196, 18.438], [2.688, 2.636, 18.254], [4.977, 1.714, 19.924], [1.992, 0.245, 19.741], [6.591, 6.351, 20.189], [3.376, 4.871, 19.848], [0.315, 3.251, 19.631]]}}, {"contact_face": "(110)", "contact_strains_percent": [1.2, -4.6], "area_angstrom2": 88.8, "formula": "Pd38Sc37Si95", "electron_barrier_eV": 0.22, "hole_barrier_eV": 0.9, "interface_energy_J_per_m2": 0.36, "rough_electron_barriers_at_the_semiconductors_upper_and_lower_faces_from_the_field_in_its_middle_eV": [0.07, 0.36], "depth_of_the_deepest_atom_whose_bonding_differs_from_the_bulks_angstrom": 4.1, "k_mesh": [6, 2, 1], "largest_force_eV_per_angstrom": 0.063, "relaxation_settled": true, "thickest_mixed_layer_angstrom": 2.9, "contact_atoms": 75, "contact_atoms_over_3.6_angstrom_from_the_semiconductors": 43, "structure_from_the_learned_potential": {"lattice_angstrom": [[3.846, 3.846, 0.0], [-11.539, 11.539, 0.0], [-0.818, 4.99, 36.043]], "species": ["Pd", "Pd", "Sc", "Pd", "Pd", "Sc", "Sc", "Sc", "Pd", "Pd", "Sc", "Sc", "Pd", "Pd", "Pd", "Pd", "Pd", "Pd", "Sc", "Sc", "Sc", "Sc", "Sc", "Sc", "Si", "Si", "Si", "Si", "Si", "Si", "Pd", "Si", "Si", "Si", "Si", "Si", "Si", "Si", "Si", "Si", "Si", "Si", "Si", "Si", "Si", "Si", "Si", "Si", "Si", "Si", "Si", "Si", "Si", "Si", "Si", "Si", "Si", "Si", "Si", "Si", "Si", "Si", "Si", "Si", "Si", "Si", "Si", "Si", "Si", "Si", "Si", "Si", "Si", "Si", "Si", "Si", "Si", "Si", "Si", "Si", "Si", "Si", "Si", "Si", "Si", "Si", "Si", "Si", "Si", "Si", "Si", "Si", "Si", "Si", "Si", "Si", "Si", "Si", "Si", "Si", "Si", "Si", "Si", "Si", "Si", "Si", "Si", "Si", "Si", "Si", "Si", "Si", "Si", "Si", "Si", "Pd", "Sc", "Sc", "Sc", "Si", "Si", "Si", "Pd", "Pd", "Sc", "Pd", "Sc", "Sc", "Sc", "Pd", "Pd", "Pd", "Si", "Si", "Sc", "Pd", "Pd", "Pd", "Sc", "Pd", "Sc", "Sc", "Sc", "Sc", "Pd", "Pd", "Sc", "Pd", "Sc", "Pd", "Sc", "Pd", "Sc", "Pd", "Sc", "Pd", "Sc", "Pd", "Sc", "Pd", "Sc", "Pd", "Sc", "Pd", "Sc", "Pd", "Sc", "Pd", "Sc", "Pd"], "cartesian_positions_angstrom": [[-2.856, 4.457, -14.814], [-8.736, 10.438, -14.86], [-1.544, 2.004, -14.688], [-2.051, 9.149, -14.488], [-5.605, 9.759, -14.885], [1.773, 1.554, -14.754], [-6.67, 12.243, -14.512], [-1.082, 6.483, -14.628], [0.317, 4.037, -14.587], [-7.823, 14.993, -14.543], [-4.141, 7.401, -14.466], [-7.399, 7.742, -14.478], [0.218, 1.867, -12.637], [0.558, 6.286, -12.633], [-4.171, 9.614, -12.575], [-3.762, 5.518, -12.532], [-7.323, 9.773, -12.606], [-8.117, 13.015, -12.49], [-9.828, 11.013, -12.026], [-1.289, 4.266, -11.936], [2.077, 3.925, -11.738], [-5.725, 11.456, -11.088], [-2.204, 7.695, -11.672], [-5.867, 7.46, -11.349], [0.081, 1.972, -10.29], [0.074, 6.556, -10.322], [-7.664, 9.487, -10.29], [-7.722, 13.573, -10.225], [-3.86, 5.332, -10.197], [-3.904, 9.372, -10.231], [0.028, 4.288, -9.382], [-1.915, 5.812, -8.915], [-5.752, 13.501, -8.902], [-1.869, 2.006, -8.919], [-9.597, 13.464, -8.833], [-5.805, 5.727, -8.858], [-5.804, 9.586, -8.827], [-5.773, 11.562, -7.511], [-1.949, 7.678, -7.469], [-5.782, 7.663, -7.48], [-9.599, 11.541, -7.475], [-1.873, 3.882, -7.474], [1.918, 3.876, -7.482], [-7.704, 7.688, -6.132], [-7.684, 11.538, -6.126], [-3.845, 3.85, -6.137], [-3.86, 7.685, -6.116], [-11.528, 11.548, -6.126], [0.021, 3.852, -6.094], [-7.693, 9.616, -4.76], [-7.693, 13.462, -4.76], [-3.846, 5.77, -4.76], [-3.846, 9.616, -4.76], [0.0, 1.923, -4.76], [0.0, 5.77, -4.76], [-5.77, 5.77, -3.4], [-5.77, 9.616, -3.4], [-1.923, 1.923, -3.4], [-1.923, 5.77, -3.4], [-9.616, 9.616, -3.4], [-9.616, 13.462, -3.4], [-5.77, 7.693, -2.04], [-5.77, 11.539, -2.04], [-1.923, 3.846, -2.04], [-1.923, 7.693, -2.04], [-9.616, 11.539, -2.04], [1.923, 3.846, -2.04], [-3.846, 3.846, -0.68], [-3.846, 7.693, -0.68], [-11.539, 11.539, -0.68], [0.0, 3.846, -0.68], [-7.693, 7.693, -0.68], [-7.693, 11.539, -0.68], [-3.846, 5.77, 0.68], [-3.846, 9.616, 0.68], [0.0, 1.923, 0.68], [0.0, 5.77, 0.68], [-7.693, 9.616, 0.68], [-7.693, 13.462, 0.68], [-1.923, 1.923, 2.04], [-1.923, 5.77, 2.04], [-9.616, 9.616, 2.04], [-9.616, 13.462, 2.04], [-5.77, 5.77, 2.04], [-5.77, 9.616, 2.04], [-1.923, 3.846, 3.4], [-1.923, 7.693, 3.4], [-9.616, 11.539, 3.4], [1.923, 3.846, 3.4], [-5.77, 7.693, 3.4], [-5.77, 11.539, 3.4], [-11.539, 11.539, 4.76], [0.0, 3.846, 4.76], [-7.693, 7.693, 4.76], [-7.693, 11.539, 4.76], [-3.846, 3.846, 4.76], [-3.846, 7.693, 4.76], [0.076, 1.927, 6.152], [0.028, 5.769, 6.108], [-7.747, 9.629, 6.082], [-7.674, 13.457, 6.156], [-3.881, 5.765, 6.074], [-3.881, 9.606, 6.125], [-5.856, 9.594, 7.434], [-1.937, 9.539, 7.449], [-1.946, 5.754, 7.383], [-9.592, 9.678, 7.548], [1.958, 5.716, 7.465], [-9.537, 13.445, 7.596], [-5.791, 11.515, 8.815], [-5.839, 7.636, 8.809], [-1.935, 7.606, 8.889], [-1.948, 3.887, 8.804], [-9.674, 11.482, 9.135], [2.138, 3.842, 9.044], [-7.595, 9.266, 9.496], [0.014, 2.218, 9.474], [-3.882, 5.569, 9.548], [0.046, 5.823, 9.635], [-3.883, 8.352, 9.975], [-3.941, 10.751, 10.101], [-7.581, 11.621, 10.29], [-11.446, 11.274, 10.786], [-1.684, 3.925, 11.226], [-5.536, 12.758, 11.748], [1.273, 4.017, 11.465], [-9.353, 12.819, 11.896], [-5.744, 7.633, 11.873], [-2.295, 6.987, 11.844], [-3.794, 9.533, 12.16], [-6.985, 10.228, 12.209], [-4.258, 4.995, 12.191], [-0.703, 1.832, 12.16], [0.491, 6.314, 12.371], [3.775, 3.542, 13.919], [-1.693, 2.17, 14.44], [-7.32, 8.008, 14.192], [-3.954, 7.321, 14.195], [0.429, 3.872, 14.005], [-6.514, 12.487, 14.415], [-8.451, 10.588, 14.396], [-2.715, 4.744, 14.282], [-2.118, 9.316, 14.348], [-5.321, 9.908, 14.357], [-0.862, 6.695, 14.427], [1.944, 1.546, 14.583], [-4.942, 12.193, 16.707], [-6.877, 10.289, 16.795], [-5.632, 7.701, 16.669], [-3.724, 9.632, 16.746], [-8.11, 12.876, 16.72], [-10.045, 10.917, 16.71], [0.694, 6.298, 16.709], [-1.184, 4.368, 16.545], [0.095, 1.84, 16.605], [2.002, 3.793, 16.524], [-2.466, 7.043, 16.67], [-4.334, 5.106, 16.634], [-5.288, 9.981, 19.135], [-7.215, 8.056, 19.052], [-2.066, 9.26, 19.015], [-4.06, 7.361, 19.052], [-8.48, 10.613, 19.097], [-6.551, 12.522, 19.142], [0.377, 4.09, 19.022], [-1.478, 2.155, 18.942], [3.594, 3.494, 18.988], [1.698, 1.566, 19.068], [-2.733, 4.821, 18.968], [-0.791, 6.711, 19.056]]}, "structure_relaxed_in_r2scan": {"lattice_angstrom": [[3.846, 3.846, 0.0], [-11.539, 11.539, 0.0], [-0.815, 4.995, 36.052]], "species": ["Pd", "Pd", "Sc", "Pd", "Pd", "Sc", "Sc", "Sc", "Pd", "Pd", "Sc", "Sc", "Pd", "Pd", "Pd", "Pd", "Pd", "Pd", "Sc", "Sc", "Sc", "Sc", "Sc", "Sc", "Si", "Si", "Si", "Si", "Si", "Si", "Pd", "Si", "Si", "Si", "Si", "Si", "Si", "Si", "Si", "Si", "Si", "Si", "Si", "Si", "Si", "Si", "Si", "Si", "Si", "Si", "Si", "Si", "Si", "Si", "Si", "Si", "Si", "Si", "Si", "Si", "Si", "Si", "Si", "Si", "Si", "Si", "Si", "Si", "Si", "Si", "Si", "Si", "Si", "Si", "Si", "Si", "Si", "Si", "Si", "Si", "Si", "Si", "Si", "Si", "Si", "Si", "Si", "Si", "Si", "Si", "Si", "Si", "Si", "Si", "Si", "Si", "Si", "Si", "Si", "Si", "Si", "Si", "Si", "Si", "Si", "Si", "Si", "Si", "Si", "Si", "Si", "Si", "Si", "Si", "Si", "Pd", "Sc", "Sc", "Sc", "Si", "Si", "Si", "Pd", "Pd", "Sc", "Pd", "Sc", "Sc", "Sc", "Pd", "Pd", "Pd", "Si", "Si", "Sc", "Pd", "Pd", "Pd", "Sc", "Pd", "Sc", "Sc", "Sc", "Sc", "Pd", "Pd", "Sc", "Pd", "Sc", "Pd", "Sc", "Pd", "Sc", "Pd", "Sc", "Pd", "Sc", "Pd", "Sc", "Pd", "Sc", "Pd", "Sc", "Pd", "Sc", "Pd", "Sc", "Pd", "Sc", "Pd"], "cartesian_positions_angstrom": [[-2.83, 4.478, -14.79], [-8.748, 10.435, -14.882], [-1.551, 1.973, -14.7], [-2.022, 9.146, -14.515], [-5.594, 9.761, -14.866], [1.743, 1.532, -14.762], [-6.69, 12.235, -14.544], [-1.038, 6.511, -14.632], [0.299, 4.014, -14.58], [-7.836, 14.961, -14.533], [-4.128, 7.4, -14.478], [-7.401, 7.752, -14.462], [0.198, 1.846, -12.608], [0.57, 6.178, -12.6], [-4.08, 9.59, -12.566], [-3.828, 5.529, -12.518], [-7.365, 9.799, -12.598], [-8.132, 12.974, -12.484], [-9.882, 11.008, -12.064], [-1.333, 4.235, -12.008], [2.088, 3.897, -11.732], [-5.711, 11.458, -11.181], [-2.222, 7.669, -11.672], [-5.852, 7.494, -11.334], [0.079, 2.066, -10.264], [0.078, 6.698, -10.337], [-7.666, 9.439, -10.285], [-7.718, 13.578, -10.219], [-3.861, 5.348, -10.17], [-3.898, 9.378, -10.215], [0.066, 4.433, -9.482], [-1.902, 5.835, -8.923], [-5.756, 13.486, -8.905], [-1.862, 2.019, -8.917], [-9.596, 13.438, -8.826], [-5.811, 5.738, -8.837], [-5.808, 9.59, -8.821], [-5.776, 11.559, -7.507], [-1.935, 7.683, -7.462], [-5.776, 7.677, -7.47], [-9.604, 11.521, -7.479], [-1.873, 3.885, -7.485], [1.903, 3.86, -7.505], [-7.706, 7.689, -6.128], [-7.689, 11.536, -6.125], [-3.831, 3.852, -6.132], [-3.852, 7.686, -6.11], [-11.543, 11.546, -6.136], [0.018, 3.849, -6.097], [-7.693, 9.616, -4.76], [-7.693, 13.462, -4.76], [-3.846, 5.77, -4.76], [-3.846, 9.616, -4.76], [0.0, 1.923, -4.76], [0.0, 5.77, -4.76], [-5.77, 5.77, -3.4], [-5.77, 9.616, -3.4], [-1.923, 1.923, -3.4], [-1.923, 5.77, -3.4], [-9.616, 9.616, -3.4], [-9.616, 13.462, -3.4], [-5.77, 7.693, -2.04], [-5.77, 11.539, -2.04], [-1.923, 3.846, -2.04], [-1.923, 7.693, -2.04], [-9.616, 11.539, -2.04], [1.923, 3.846, -2.04], [-3.846, 3.846, -0.68], [-3.846, 7.693, -0.68], [-11.539, 11.539, -0.68], [0.0, 3.846, -0.68], [-7.693, 7.693, -0.68], [-7.693, 11.539, -0.68], [-3.846, 5.77, 0.68], [-3.846, 9.616, 0.68], [0.0, 1.923, 0.68], [0.0, 5.77, 0.68], [-7.693, 9.616, 0.68], [-7.693, 13.462, 0.68], [-1.923, 1.923, 2.04], [-1.923, 5.77, 2.04], [-9.616, 9.616, 2.04], [-9.616, 13.462, 2.04], [-5.77, 5.77, 2.04], [-5.77, 9.616, 2.04], [-1.923, 3.846, 3.4], [-1.923, 7.693, 3.4], [-9.616, 11.539, 3.4], [1.923, 3.846, 3.4], [-5.77, 7.693, 3.4], [-5.77, 11.539, 3.4], [-11.539, 11.539, 4.76], [0.0, 3.846, 4.76], [-7.693, 7.693, 4.76], [-7.693, 11.539, 4.76], [-3.846, 3.846, 4.76], [-3.846, 7.693, 4.76], [0.07, 1.927, 6.149], [0.029, 5.768, 6.109], [-7.737, 9.63, 6.092], [-7.668, 13.46, 6.154], [-3.879, 5.766, 6.081], [-3.88, 9.608, 6.122], [-5.843, 9.604, 7.45], [-1.95, 9.54, 7.454], [-1.938, 5.767, 7.383], [-9.593, 9.694, 7.551], [1.956, 5.686, 7.466], [-9.532, 13.435, 7.591], [-5.789, 11.545, 8.823], [-5.848, 7.636, 8.82], [-1.932, 7.609, 8.921], [-1.946, 3.871, 8.799], [-9.686, 11.487, 9.134], [2.129, 3.839, 9.04], [-7.615, 9.242, 9.526], [0.016, 2.203, 9.442], [-3.857, 5.577, 9.53], [0.011, 5.837, 9.603], [-3.905, 8.344, 9.966], [-3.932, 10.726, 10.089], [-7.598, 11.587, 10.281], [-11.444, 11.299, 10.795], [-1.677, 3.91, 11.217], [-5.55, 12.7, 11.758], [1.258, 3.981, 11.421], [-9.34, 12.824, 11.896], [-5.743, 7.634, 11.898], [-2.292, 7.005, 11.845], [-3.784, 9.524, 12.147], [-6.991, 10.185, 12.192], [-4.256, 5.0, 12.173], [-0.723, 1.834, 12.15], [0.503, 6.306, 12.353], [3.782, 3.55, 13.911], [-1.68, 2.171, 14.426], [-7.284, 8.023, 14.21], [-3.972, 7.319, 14.167], [0.456, 3.871, 13.996], [-6.497, 12.512, 14.404], [-8.446, 10.6, 14.385], [-2.722, 4.749, 14.283], [-2.123, 9.303, 14.365], [-5.307, 9.93, 14.356], [-0.85, 6.681, 14.403], [1.953, 1.554, 14.573], [-4.928, 12.21, 16.713], [-6.866, 10.306, 16.791], [-5.62, 7.715, 16.662], [-3.712, 9.659, 16.752], [-8.097, 12.886, 16.714], [-10.019, 10.92, 16.726], [0.684, 6.289, 16.691], [-1.186, 4.338, 16.544], [0.106, 1.826, 16.601], [2.005, 3.787, 16.531], [-2.474, 7.04, 16.679], [-4.333, 5.094, 16.626], [-5.267, 9.999, 19.122], [-7.19, 8.068, 19.068], [-2.054, 9.264, 19.02], [-4.048, 7.368, 19.05], [-8.466, 10.626, 19.098], [-6.542, 12.528, 19.176], [0.386, 4.089, 19.002], [-1.484, 2.169, 18.928], [3.604, 3.487, 18.992], [1.7, 1.561, 19.057], [-2.736, 4.8, 18.968], [-0.802, 6.696, 19.051]]}}, {"contact_face": "(111)", "contact_strains_percent": [-0.9, -4.6], "area_angstrom2": 88.8, "formula": "Pd36Sc36Si101", "electron_barrier_eV": 0.17, "hole_barrier_eV": 0.95, "interface_energy_J_per_m2": 0.26, "rough_electron_barriers_at_the_semiconductors_upper_and_lower_faces_from_the_field_in_its_middle_eV": [-0.09, 0.43], "k_mesh": [4, 2, 1], "largest_force_eV_per_angstrom": 0.065, "relaxation_settled": true, "thickest_mixed_layer_angstrom": 2.0, "contact_atoms": 72, "contact_atoms_over_3.6_angstrom_from_the_semiconductors": 40, "structure_from_the_learned_potential": {"lattice_angstrom": [[-7.693, 0.0, 0.0], [-3.846, -11.539, 0.0], [3.748, 3.278, 36.631]], "species": ["Sc", "Sc", "Sc", "Sc", "Sc", "Pd", "Pd", "Pd", "Pd", "Pd", "Sc", "Sc", "Sc", "Sc", "Sc", "Pd", "Pd", "Pd", "Si", "Si", "Si", "Si", "Si", "Pd", "Pd", "Sc", "Si", "Si", "Pd", "Si", "Si", "Si", "Si", "Si", "Si", "Si", "Si", "Si", "Si", "Si", "Si", "Si", "Si", "Si", "Si", "Si", "Si", "Si", "Si", "Si", "Si", "Si", "Si", "Si", "Si", "Si", "Si", "Si", "Si", "Si", "Si", "Si", "Si", "Si", "Si", "Si", "Si", "Si", "Si", "Si", "Si", "Si", "Si", "Si", "Si", "Si", "Si", "Si", "Si", "Si", "Si", "Si", "Si", "Si", "Si", "Si", "Si", "Si", "Si", "Si", "Si", "Si", "Si", "Si", "Si", "Si", "Si", "Si", "Si", "Si", "Si", "Si", "Si", "Si", "Si", "Si", "Si", "Si", "Si", "Si", "Si", "Si", "Si", "Si", "Si", "Si", "Si", "Si", "Si", "Si", "Si", "Si", "Si", "Sc", "Sc", "Sc", "Sc", "Sc", "Pd", "Pd", "Pd", "Pd", "Pd", "Sc", "Sc", "Sc", "Sc", "Sc", "Pd", "Pd", "Pd", "Pd", "Pd", "Sc", "Sc", "Sc", "Sc", "Sc", "Pd", "Pd", "Pd", "Pd", "Pd", "Sc", "Sc", "Sc", "Sc", "Sc", "Pd", "Pd", "Pd", "Pd", "Pd", "Sc", "Sc", "Sc", "Sc", "Sc", "Pd", "Pd", "Pd", "Pd", "Pd"], "cartesian_positions_angstrom": [[-6.86, -6.734, -15.616], [-6.866, -2.163, -15.559], [-3.018, -9.044, -15.641], [-2.984, -4.424, -15.549], [-6.87, -11.363, -15.565], [-4.281, -6.727, -14.872], [-4.242, -11.372, -14.849], [-8.138, -9.006, -14.882], [-4.283, -2.146, -14.784], [-8.109, -4.511, -14.68], [-5.562, -9.109, -13.597], [-9.438, -11.326, -13.444], [-9.475, -6.77, -13.413], [-1.776, -2.046, -13.369], [-5.582, -4.404, -13.373], [-6.923, -6.685, -12.643], [-3.091, -4.344, -12.335], [-6.96, -2.072, -12.302], [-4.298, -6.851, -12.378], [-8.134, -9.078, -12.362], [-4.37, -2.126, -12.27], [-4.33, -11.338, -12.276], [-8.208, -4.278, -12.188], [-6.894, -11.249, -12.117], [-3.189, -9.107, -12.083], [-5.824, -8.053, -10.542], [-3.898, -5.59, -10.404], [-7.726, -5.736, -10.388], [-8.774, -7.94, -10.366], [-7.694, -1.219, -10.162], [-3.818, -1.206, -10.153], [-3.831, -10.258, -10.035], [-7.666, -10.215, -10.022], [-1.984, -5.79, -9.016], [-5.793, -5.647, -8.989], [-1.912, -1.842, -8.918], [-5.759, -1.747, -8.888], [-9.63, -9.736, -8.757], [-5.738, -9.801, -8.644], [-1.921, -3.842, -7.611], [-9.621, -7.681, -7.562], [-5.774, -3.759, -7.571], [-5.767, -7.644, -7.549], [-5.752, -0.028, -7.329], [-1.903, -0.128, -7.314], [-7.702, -7.687, -6.163], [-7.704, -3.836, -6.182], [-3.845, -7.686, -6.158], [-3.837, -3.836, -6.185], [-3.837, -0.009, -6.035], [0.023, -0.008, -6.033], [-7.693, -5.77, -4.76], [-7.693, -1.923, -4.76], [-3.846, -5.77, -4.76], [-3.846, -1.923, -4.76], [-7.693, -9.616, -4.76], [-3.846, -9.616, -4.76], [-5.77, -9.616, -3.4], [-5.77, -5.77, -3.4], [-9.616, -9.616, -3.4], [-1.923, -5.77, -3.4], [-1.923, -1.923, -3.4], [-5.77, -1.923, -3.4], [-5.77, -7.693, -2.04], [-5.77, -3.846, -2.04], [-9.616, -7.693, -2.04], [-1.923, -3.846, -2.04], [-1.923, 0.0, -2.04], [-5.77, 0.0, -2.04], [0.0, 0.0, -0.68], [-3.846, -7.693, -0.68], [-3.846, 0.0, -0.68], [-7.693, -7.693, -0.68], [-7.693, -3.846, -0.68], [-3.846, -3.846, -0.68], [-3.846, -9.616, 0.68], [-3.846, -5.77, 0.68], [-7.693, -9.616, 0.68], [-7.693, -5.77, 0.68], [-7.693, -1.923, 0.68], [-3.846, -1.923, 0.68], [-5.77, -1.923, 2.04], [-9.616, -9.616, 2.04], [-1.923, -1.923, 2.04], [-5.77, -9.616, 2.04], [-5.77, -5.77, 2.04], [-1.923, -5.77, 2.04], [-5.77, 0.0, 3.4], [-9.616, -7.693, 3.4], [-1.923, 0.0, 3.4], [-5.77, -7.693, 3.4], [-5.77, -3.846, 3.4], [-1.923, -3.846, 3.4], [-3.846, -3.846, 4.76], [-3.846, 0.0, 4.76], [-7.693, -3.846, 4.76], [0.0, 0.0, 4.76], [-3.846, -7.693, 4.76], [-7.693, -7.693, 4.76], [-3.85, -1.93, 6.146], [-7.691, -9.614, 6.144], [-7.691, -1.926, 6.143], [-3.85, -9.61, 6.147], [-3.836, -5.77, 6.078], [-7.714, -5.77, 6.06], [-5.788, -5.773, 7.351], [-9.609, -5.773, 7.405], [-5.773, -9.563, 7.52], [-5.773, -1.982, 7.519], [-9.614, -9.592, 7.51], [-1.922, -1.953, 7.508], [-9.616, -11.543, 8.837], [-5.811, -7.543, 8.819], [-5.814, -4.002, 8.818], [-1.923, -0.006, 8.837], [-9.592, -7.612, 8.844], [-1.902, -3.933, 8.843], [-3.866, -4.084, 10.218], [-3.864, -7.464, 10.22], [-3.844, -0.023, 10.357], [-3.844, -11.524, 10.357], [-7.684, -7.55, 10.355], [-7.689, -3.998, 10.35], [-5.724, -2.122, 10.638], [-5.718, -9.428, 10.629], [-9.634, -9.646, 10.876], [-1.937, -1.897, 10.878], [-1.987, -5.774, 11.104], [-7.237, -5.774, 12.122], [-7.168, -1.08, 12.555], [-7.178, -10.458, 12.55], [-3.344, -8.056, 12.519], [-3.348, -3.482, 12.516], [-4.713, -5.769, 12.764], [-8.223, -8.063, 13.177], [-4.469, -10.433, 13.269], [-8.224, -3.483, 13.171], [-4.461, -1.11, 13.274], [-2.054, -5.769, 14.026], [-9.612, -10.328, 14.249], [-1.912, -1.216, 14.247], [-5.744, -3.451, 14.269], [-5.738, -8.089, 14.271], [-6.999, -10.382, 15.268], [-3.143, -8.041, 15.195], [-7.081, -5.775, 15.073], [-3.149, -3.502, 15.191], [-6.992, -1.162, 15.271], [-8.257, -8.051, 16.125], [-4.513, -5.771, 15.897], [-8.268, -3.5, 16.102], [-4.404, -1.152, 16.177], [-4.408, -10.389, 16.153], [-1.838, -1.17, 17.152], [-9.543, -10.367, 17.158], [-5.678, -8.055, 17.117], [-1.926, -5.778, 17.099], [-5.688, -3.493, 17.113], [-6.962, -10.409, 18.203], [-3.124, -8.072, 18.228], [-7.043, -5.775, 18.04], [-3.125, -3.45, 18.174], [-6.94, -1.14, 18.222], [-8.236, -3.465, 19.03], [-4.387, -1.16, 19.104], [-4.396, -10.385, 19.091], [-8.228, -8.086, 19.058], [-4.446, -5.77, 19.016], [-1.806, -1.142, 20.152], [-9.509, -10.397, 20.172], [-5.662, -8.096, 20.15], [-1.852, -5.782, 20.059], [-5.683, -3.441, 20.115]]}, "structure_relaxed_in_r2scan": {"lattice_angstrom": [[-7.693, 0.0, 0.0], [-3.846, -11.539, 0.0], [3.804, 3.274, 36.701]], "species": ["Sc", "Sc", "Sc", "Sc", "Sc", "Pd", "Pd", "Pd", "Pd", "Pd", "Sc", "Sc", "Sc", "Sc", "Sc", "Pd", "Pd", "Pd", "Si", "Si", "Si", "Si", "Si", "Pd", "Pd", "Sc", "Si", "Si", "Pd", "Si", "Si", "Si", "Si", "Si", "Si", "Si", "Si", "Si", "Si", "Si", "Si", "Si", "Si", "Si", "Si", "Si", "Si", "Si", "Si", "Si", "Si", "Si", "Si", "Si", "Si", "Si", "Si", "Si", "Si", "Si", "Si", "Si", "Si", "Si", "Si", "Si", "Si", "Si", "Si", "Si", "Si", "Si", "Si", "Si", "Si", "Si", "Si", "Si", "Si", "Si", "Si", "Si", "Si", "Si", "Si", "Si", "Si", "Si", "Si", "Si", "Si", "Si", "Si", "Si", "Si", "Si", "Si", "Si", "Si", "Si", "Si", "Si", "Si", "Si", "Si", "Si", "Si", "Si", "Si", "Si", "Si", "Si", "Si", "Si", "Si", "Si", "Si", "Si", "Si", "Si", "Si", "Si", "Si", "Sc", "Sc", "Sc", "Sc", "Sc", "Pd", "Pd", "Pd", "Pd", "Pd", "Sc", "Sc", "Sc", "Sc", "Sc", "Pd", "Pd", "Pd", "Pd", "Pd", "Sc", "Sc", "Sc", "Sc", "Sc", "Pd", "Pd", "Pd", "Pd", "Pd", "Sc", "Sc", "Sc", "Sc", "Sc", "Pd", "Pd", "Pd", "Pd", "Pd", "Sc", "Sc", "Sc", "Sc", "Sc", "Pd", "Pd", "Pd", "Pd", "Pd"], "cartesian_positions_angstrom": [[-6.88, -6.697, -15.643], [-6.888, -2.155, -15.604], [-3.037, -9.046, -15.682], [-2.998, -4.424, -15.58], [-6.88, -11.358, -15.552], [-4.297, -6.712, -14.861], [-4.218, -11.374, -14.803], [-8.14, -8.96, -14.882], [-4.312, -2.166, -14.77], [-8.135, -4.473, -14.622], [-5.575, -9.088, -13.615], [-9.479, -11.354, -13.488], [-9.487, -6.784, -13.427], [-1.815, -2.075, -13.389], [-5.611, -4.411, -13.416], [-6.962, -6.692, -12.6], [-3.125, -4.392, -12.367], [-7.0, -2.094, -12.362], [-4.324, -6.816, -12.382], [-8.177, -9.138, -12.417], [-4.424, -2.153, -12.254], [-4.379, -11.354, -12.293], [-8.257, -4.296, -12.143], [-6.921, -11.277, -12.161], [-3.229, -9.11, -12.12], [-5.753, -7.984, -10.502], [-3.878, -5.598, -10.378], [-7.715, -5.722, -10.35], [-8.699, -7.952, -10.438], [-7.643, -1.22, -10.191], [-3.784, -1.197, -10.16], [-3.798, -10.273, -10.055], [-7.609, -10.229, -10.054], [-1.983, -5.825, -8.986], [-5.775, -5.625, -8.963], [-1.87, -1.866, -8.943], [-5.722, -1.75, -8.887], [-9.591, -9.709, -8.786], [-5.707, -9.81, -8.643], [-1.914, -3.858, -7.615], [-9.638, -7.695, -7.536], [-5.762, -3.743, -7.55], [-5.769, -7.649, -7.537], [-5.729, -0.008, -7.346], [-1.889, -0.153, -7.329], [-7.708, -7.693, -6.163], [-7.702, -3.834, -6.178], [-3.852, -7.691, -6.143], [-3.823, -3.833, -6.178], [-3.822, -0.008, -6.039], [0.039, -0.008, -6.044], [-7.693, -5.77, -4.76], [-7.693, -1.923, -4.76], [-3.846, -5.77, -4.76], [-3.846, -1.923, -4.76], [-7.693, -9.616, -4.76], [-3.846, -9.616, -4.76], [-5.77, -9.616, -3.4], [-5.77, -5.77, -3.4], [-9.616, -9.616, -3.4], [-1.923, -5.77, -3.4], [-1.923, -1.923, -3.4], [-5.77, -1.923, -3.4], [-5.77, -7.693, -2.04], [-5.77, -3.846, -2.04], [-9.616, -7.693, -2.04], [-1.923, -3.846, -2.04], [-1.923, 0.0, -2.04], [-5.77, 0.0, -2.04], [0.0, 0.0, -0.68], [-3.846, -7.693, -0.68], [-3.846, 0.0, -0.68], [-7.693, -7.693, -0.68], [-7.693, -3.846, -0.68], [-3.846, -3.846, -0.68], [-3.846, -9.616, 0.68], [-3.846, -5.77, 0.68], [-7.693, -9.616, 0.68], [-7.693, -5.77, 0.68], [-7.693, -1.923, 0.68], [-3.846, -1.923, 0.68], [-5.77, -1.923, 2.04], [-9.616, -9.616, 2.04], [-1.923, -1.923, 2.04], [-5.77, -9.616, 2.04], [-5.77, -5.77, 2.04], [-1.923, -5.77, 2.04], [-5.77, 0.0, 3.4], [-9.616, -7.693, 3.4], [-1.923, 0.0, 3.4], [-5.77, -7.693, 3.4], [-5.77, -3.846, 3.4], [-1.923, -3.846, 3.4], [-3.846, -3.846, 4.76], [-3.846, 0.0, 4.76], [-7.693, -3.846, 4.76], [0.0, 0.0, 4.76], [-3.846, -7.693, 4.76], [-7.693, -7.693, 4.76], [-3.855, -1.928, 6.147], [-7.685, -9.616, 6.143], [-7.688, -1.924, 6.142], [-3.852, -9.613, 6.147], [-3.844, -5.77, 6.086], [-7.718, -5.77, 6.066], [-5.796, -5.772, 7.376], [-9.618, -5.774, 7.412], [-5.772, -9.584, 7.523], [-5.776, -1.958, 7.523], [-9.613, -9.59, 7.497], [-1.922, -1.955, 7.496], [-9.619, -11.521, 8.84], [-5.835, -7.56, 8.828], [-5.834, -3.983, 8.825], [-1.929, -0.025, 8.838], [-9.605, -7.628, 8.836], [-1.907, -3.919, 8.833], [-3.87, -4.073, 10.219], [-3.87, -7.47, 10.224], [-3.841, -0.026, 10.384], [-3.845, -11.523, 10.392], [-7.728, -7.586, 10.358], [-7.718, -3.976, 10.356], [-5.703, -2.085, 10.637], [-5.697, -9.46, 10.626], [-9.643, -9.641, 10.917], [-1.932, -1.909, 10.908], [-2.018, -5.769, 11.091], [-7.217, -5.787, 12.05], [-7.176, -1.104, 12.563], [-7.212, -10.417, 12.542], [-3.398, -8.061, 12.526], [-3.389, -3.469, 12.516], [-4.746, -5.753, 12.808], [-8.26, -8.014, 13.222], [-4.471, -10.458, 13.278], [-8.229, -3.526, 13.204], [-4.452, -1.079, 13.289], [-2.085, -5.767, 14.011], [-9.623, -10.303, 14.247], [-1.905, -1.235, 14.25], [-5.741, -3.424, 14.274], [-5.752, -8.1, 14.277], [-6.997, -10.374, 15.284], [-3.157, -8.034, 15.226], [-7.086, -5.772, 15.107], [-3.147, -3.493, 15.213], [-6.98, -1.162, 15.296], [-8.261, -8.058, 16.19], [-4.527, -5.759, 15.875], [-8.25, -3.502, 16.144], [-4.381, -1.143, 16.191], [-4.4, -10.397, 16.165], [-1.815, -1.18, 17.175], [-9.533, -10.363, 17.183], [-5.654, -8.055, 17.144], [-1.934, -5.777, 17.109], [-5.661, -3.486, 17.14], [-6.927, -10.406, 18.152], [-3.084, -8.082, 18.288], [-7.024, -5.785, 17.995], [-3.082, -3.446, 18.198], [-6.896, -1.168, 18.196], [-8.203, -3.485, 19.062], [-4.358, -1.143, 19.128], [-4.369, -10.4, 19.111], [-8.196, -8.076, 19.094], [-4.429, -5.768, 19.034], [-1.763, -1.133, 20.198], [-9.477, -10.381, 20.232], [-5.604, -8.101, 20.195], [-1.828, -5.773, 20.118], [-5.645, -3.441, 20.167]]}}], "notes_on_the_results": {"notes": ["at electron barriers under 0.11 eV the Fermi level is inside r²SCAN's own conduction band, whose electrons may hold the barrier up", "in all of its cells the two crystals have mixed, so the interface isn't abrupt: the barrier there is that of the mixed layer found, and not of the contact's own crystal and face, and the interface energy includes the heat of that reaction, as far as this thin cell and short search let it go", "the search could add or remove atoms at the chemical potentials given, as if from a reservoir, and the interface energy includes what that gained; had the two crystals been their only source, with pure elements left over, the same cells would give 0.31 J/m², or less if those elements reacted in turn"]}, "run_times": ["structure search with the learned potential PET-MAD, 5 runs (117 to 173 atoms): 606 to 949 s each on 16 vCPUs (AMD EPYC).", "r²SCAN relaxation in our DFT code, 3 runs (117 to 173 atoms): 87 to 260 s each on 16 vCPUs (AMD EPYC).", "r²SCAN single point in our DFT code (117 atoms): 312 s on 16 vCPUs (Intel Xeon).", "r²SCAN single point in our DFT code, 2 runs (170 to 173 atoms): 170 to 229 s each on 16 vCPUs (AMD EPYC)."]}